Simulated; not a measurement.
{"formula": "Pr7Co6Al7", "space_group": "P4/mbm", "property": "Bader charges", "method": {"name": "r²SCAN, with Bader's analysis of the density", "program": "our DFT code", "known_error": "In our tests on ten compounds of lanthanides with 4f in the core, our DFT code's charge on the lanthanide was 0.03 to 0.08 e higher than VASP's, and no other element's differed by more."}, "notes": ["Sites are numbered by element in the order of the structure's list, and are given only where an element's atoms differ by 0.05 e or more.", "A Bader charge is not an oxidation state: in a salt it's usually smaller, and in an alloy it also counts how the atoms share the space.", "Our own script averages the atoms' charges, and gives any maximum of the density on a bond between two like atoms of a non-metal or metalloid to those atoms.", "Electrons between the atoms, as in an electride, count as an atom's unless the density has a maximum there.", "The remaining notes are on the crystal's structure and ground state.", "Pr is calculated as trivalent, with its 4f electrons held in the core, so their moment and levels are left out. Its PAW file is pslibrary's, regenerated with an added f projector that was set by agreement with VASP.", "r²SCAN puts the magnetic metals Cr, Fe and Co too low in energy beside many of their compounds, so one that has been made can seem unstable, most of all where that element is among its competing phases.", "r²SCAN can give a metal moments that are too large, or that the real one lacks, and can choose the wrong order."], "caution": "The crystal's structure or ground state is in some doubt; see the notes after the results.", "structure": {"cell": {"a": 13.943, "c": 4.213}, "sites": [["Pr", "2a", 0, 0, 0], ["Pr", "4h", 0.133, 0.633, 0.5], ["Pr", "8i", 0.0451, 0.2613, 0], ["Co", "4h", 0.4272, 0.9272, 0.5], ["Co", "8i", 0.169, 0.7879, 0], ["Al", "2d", 0, 0.5, 0], ["Al", "4h", 0.2876, 0.7876, 0.5], ["Al", "8j", 0.1017, 0.8602, 0.5]], "relaxed_in": "r²SCAN", "starting_structure": "a measured one from the Crystallography Open Database"}, "values": {"mean_charges_e": {"Pr": 1.19, "Co": -1.66, "Al": 0.23}, "charges_of_unlike_sites_e": {"Co1": -1.47, "Co2": -1.75, "Al1": 0.35, "Al2": 0.46, "Al3": 0.08}, "mean_basin_volumes_Å3": {"Pr": 22.0, "Co": 21.9, "Al": 17.7}}, "ground_state": {"method": "r²SCAN", "program": "our DFT code", "energy_above_hull_meV_per_atom": 84, "magnetic_order_without_4f_moments": "antiferromagnetic"}, "notes_on_the_results": {"notes": ["The remaining notes are on the crystal's structure and ground state.", "In its magnetic order, a distortion shifts atoms by up to 0.02 Å, which is averaged out in the structure that is given."]}, "run_times": {"this_property": ["Our DFT code, r²SCAN single point with Bader charges (80 atoms, 96 k-points, spin-polarised): 22 min on 32 vCPUs (AMD EPYC)."]}}